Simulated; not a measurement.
{"material": "amorphous SiO₂/largely crystalline HfO₂ with an oxide layer of 75% B and 25% Li", "family": "dipole layers between amorphous silica and largely crystalline hafnia", "design": {"dopant": "Li", "codopant": "B", "share": 75}, "added_cations_1e14_per_cm2": {"B": 5.44, "Li": 1.81}, "method": "Learned potentials made this structure. NEP89 quenched the two films, and PET-MAD relaxed them, and then, with every mass set to 25 u, melted the middle of the stack at 5000 K, held it at 3200 K for 4.5 ps, cooled it to 1400 K in 9 ps and then to 100 K, and relaxed it. r²SCAN at 500 eV (PAW, Γ point, dipole correction) then relaxed it for up to 12 steps, towards 0.12 eV/Å. Atoms tagged 0 stayed where the potentials put them, and those tagged 2 moved as one body. The undoped stacks' and crystalline oxides' values were calculated beforehand in the DFT code, with the same PAW files. A threshold shift is the vacuum step of a blank, which is the same stack with a layer of HfO₂, less this stack's.", "check_against_measurements": "This method missed its check: for six elements, differences between mean shifts were 0.32 V off, where 0.25 was allowed and predicting no change gives 0.44. That supports a large change's direction, and not its size. The other quantities are unchecked. No measured shift was compared for B. No measured shift was compared for Li.", "limits": "There is no silicon channel, gate metal or fixed charge, and the layer was put at the interface by hand. The potentials have no explicit long-range electrostatics. PET-MAD's energies favour large dipoles more than r²SCAN's do, so it probably exaggerates differences between layers. The slab's free faces can set its gap. The melt's height is fixed by an assumed volume for each oxide, which the added thickness mostly repeats.", "note": "This is one small glass. Its step scatters from glass to glass by 0.6 to 1.2 V, depending on the layer, so only the mean of many is a prediction. A state's shares are as the DFT code divides it among the atoms, and another division would give other shares.", "zero_of_the_shifts": "The blank only adds HfO₂ to HfO₂, which should shift nothing, yet its vacuum step lies 0.26 ± 0.05 V from that of the stack with no layer, for an unknown cause. So the zero of these shifts is unsure by about that much, and those from the blank were mostly more negative than the measured ones.", "threshold_shift_of_all_cells_V": {"mean": -0.619, "standard_error": 0.096, "cells": 128, "mean_from_the_stack_with_no_layer": -0.355}, "r2SCAN": {"vacuum_step_hafnia_less_silica_eV": -0.853, "slab_gap_eV": 4.321, "highest_filled_state_shares": {"Si": 0.0, "O": 0.94, "Hf": 0.05, "B": 0.0, "Li": 0.0}, "lowest_empty_state_shares": {"Si": 0.0, "O": 0.4, "Hf": 0.59, "B": 0.0, "Li": 0.0}, "threshold_shift_V": -1.064, "largest_force_left_eV_per_angstrom": 0.06, "dopants": {"B": {"effective_coordination_number": 2.96, "oxygen_bond_angstrom": 1.369, "share_of_its_oxygens_on_Si": 0.29, "share_of_its_oxygens_on_Hf": 0.43}, "Li": {"effective_coordination_number": 3.78, "oxygen_bond_angstrom": 1.979, "share_of_its_oxygens_on_Si": 0.12, "share_of_its_oxygens_on_Hf": 0.75}}, "Si_O_Si_bridges": 45, "oxygens_on_one_Si": 6, "O_O_bonds": 0}, "structure_from_the_learned_potentials": {"cell_angstrom": [10.5, 10.5, 28.0], "elements": "Si Si O O Si O Si O O O O O Si O O O Si O O O O Si O O Si O O O O O Si O O O O O O Si O O Si O O O Si O O O O O O Si O Si O O O Si O Si Si O Si Si Si Si Si O Si O Si O O O O Hf O Hf O O Hf O O Hf Hf Hf O Hf Hf O Hf O O O O O O O O Hf Hf O O O Hf Hf O Hf O O O O O Hf O O Hf Hf O O O Hf O O O O O Hf O O O Hf Hf O O O O Hf Hf Hf O O O O O B O B O O O O B B O B B Li Li O O O", "tags": "111011001010100101001111001110011000111011100111001000000111101000000110222122221111121121111222212122212212221121122211112111211122212211212121111111111111111111", "positions_angstrom": [[9.837, 7.888, 11.361], [10.152, 4.843, 11.327], [9.366, 7.876, 9.831], [8.092, 8.083, 7.683], [0.145, 2.622, 9.023], [8.487, 8.008, 12.29], [3.524, 4.917, 7.708], [3.116, 3.634, 6.764], [1.361, 9.309, 9.248], [4.098, 6.416, 5.216], [4.211, 3.0, 11.389], [0.769, 2.7, 5.787], [0.702, 10.389, 10.328], [2.774, 8.664, 6.186], [2.64, 6.227, 7.349], [7.658, 1.535, 9.665], [5.498, 5.743, 5.848], [0.142, 3.907, 10.049], [1.29, 6.825, 5.26], [4.812, 10.078, 5.78], [3.928, 9.1, 10.607], [4.783, 3.541, 9.97], [0.117, 6.45, 11.513], [2.206, 0.504, 10.646], [6.309, 0.128, 5.974], [5.06, 5.32, 7.355], [5.163, 4.978, 13.715], [5.686, 8.576, 12.463], [3.605, 4.421, 9.255], [6.863, 2.955, 7.418], [2.055, 2.389, 6.743], [5.169, 2.189, 9.13], [4.16, 5.519, 17.157], [10.346, 6.828, 7.601], [1.585, 2.335, 8.301], [8.13, 5.674, 8.696], [10.394, 1.771, 13.623], [7.522, 0.843, 11.141], [6.37, 1.672, 11.884], [6.619, 6.899, 5.792], [0.734, 3.171, 13.847], [10.325, 1.162, 9.791], [6.792, 6.973, 10.641], [3.594, 10.123, 8.215], [2.75, 7.057, 5.955], [8.516, 4.947, 11.197], [6.128, 4.458, 10.129], [7.223, 9.769, 10.836], [6.418, 1.572, 5.215], [9.166, 7.465, 5.36], [8.733, 0.98, 12.214], [3.431, 10.082, 6.609], [10.021, 4.987, 5.85], [7.791, 7.989, 6.075], [2.642, 0.963, 6.245], [6.151, 4.342, 5.241], [6.517, 0.387, 7.559], [4.282, 9.369, 12.183], [0.133, 9.349, 11.519], [2.885, 9.866, 9.624], [4.888, 1.947, 12.419], [9.66, 3.036, 7.77], [7.357, 5.494, 10.167], [9.029, 7.041, 8.522], [10.364, 6.546, 5.99], [6.956, 3.012, 5.784], [6.589, 1.735, 8.445], [8.534, 3.008, 5.388], [9.867, 3.431, 6.195], [0.263, 4.124, 12.611], [7.032, 8.308, 11.557], [7.341, 9.453, 5.522], [5.947, 7.314, 22.779], [8.339, 9.062, 20.772], [3.139, 0.313, 22.726], [5.463, 4.035, 17.494], [5.618, 2.063, 20.968], [9.756, 0.31, 21.257], [5.946, 0.314, 22.779], [3.09, 9.064, 20.769], [5.286, 7.296, 17.125], [0.302, 3.911, 15.199], [1.706, 4.005, 18.514], [2.884, 2.134, 18.649], [3.101, 1.575, 15.384], [7.091, 9.062, 22.356], [4.203, 3.803, 19.171], [5.44, 0.077, 17.336], [4.505, 7.313, 21.252], [6.652, 5.931, 17.771], [2.736, 8.944, 18.721], [4.229, 2.306, 17.115], [9.41, 1.959, 16.735], [5.618, 5.562, 20.967], [3.089, 2.064, 20.77], [0.697, 0.31, 22.782], [3.089, 5.566, 20.77], [4.617, 0.343, 15.543], [8.387, 3.814, 22.731], [8.34, 5.411, 18.658], [1.843, 5.56, 22.357], [5.946, 3.814, 22.781], [0.368, 9.062, 20.969], [1.331, 8.693, 17.034], [7.092, 5.562, 22.357], [1.842, 2.061, 22.357], [9.687, 5.458, 17.239], [7.092, 2.062, 22.357], [0.697, 3.811, 22.785], [3.138, 3.813, 22.725], [9.337, 9.6, 16.913], [4.057, 8.949, 17.191], [8.339, 2.064, 20.773], [8.301, 9.234, 18.557], [9.561, 0.38, 19.117], [3.139, 7.314, 22.728], [9.755, 7.311, 21.257], [4.506, 3.814, 21.253], [4.232, 0.396, 19.019], [9.544, 3.61, 19.041], [6.629, 8.829, 17.412], [0.196, 3.752, 17.154], [0.367, 5.561, 20.97], [7.061, 3.599, 18.622], [2.279, 2.724, 13.931], [9.092, 7.355, 19.058], [0.366, 2.061, 20.972], [8.174, 1.894, 18.655], [1.733, 0.243, 18.615], [1.661, 7.305, 19.19], [0.699, 7.311, 22.782], [1.844, 9.06, 22.356], [9.755, 3.811, 21.258], [1.626, 0.222, 15.295], [8.388, 7.313, 22.732], [8.388, 0.312, 22.73], [6.955, 0.33, 18.929], [2.774, 5.731, 18.655], [4.506, 0.314, 21.254], [0.524, 0.158, 16.971], [5.617, 9.064, 20.966], [1.65, 2.101, 16.929], [8.339, 5.565, 20.772], [4.281, 7.287, 19.099], [5.417, 6.932, 15.169], [8.261, 1.567, 15.924], [1.802, 7.931, 14.833], [2.833, 7.716, 13.955], [4.952, 2.603, 13.91], [7.165, 1.42, 16.707], [3.054, 8.791, 13.103], [4.241, 0.457, 12.549], [4.758, 6.18, 14.27], [5.425, 3.835, 14.412], [1.832, 6.417, 16.752], [9.107, 1.392, 13.478], [1.681, 7.618, 16.201], [1.414, 9.726, 13.79], [0.185, 7.129, 17.912], [6.022, 3.843, 15.606], [3.514, 6.571, 13.82], [8.256, 1.351, 14.569]]}, "structure_after_r2SCAN": {"cell_angstrom": [10.5, 10.5, 28.0], "elements": "Si Si O O Si O Si O O O O O Si O O O Si O O O O Si O O Si O O O O O Si O O O O O O Si O O Si O O O Si O O O O O O Si O Si O O O Si O Si Si O Si Si Si Si Si O Si O Si O O O O Hf O Hf O O Hf O O Hf Hf Hf O Hf Hf O Hf O O O O O O O O Hf Hf O O O Hf Hf O Hf O O O O O Hf O O Hf Hf O O O Hf O O O O O Hf O O O Hf Hf O O O O Hf Hf Hf O O O O O B O B O O O O B B O B B Li Li O O O", "tags": "111011001010100101001111001110011000111011100111001000000111101000000110222122221111121121111222212122212212221121122211112111211122212211212121111111111111111111", "positions_angstrom": [[9.818, 7.872, 11.353], [10.156, 4.819, 11.305], [9.365, 7.878, 9.822], [8.092, 8.083, 7.683], [0.148, 2.621, 9.018], [8.452, 8.007, 12.249], [3.524, 4.917, 7.708], [3.116, 3.634, 6.764], [1.318, 9.305, 9.204], [4.098, 6.416, 5.216], [4.164, 2.89, 11.337], [0.769, 2.7, 5.787], [0.692, 10.376, 10.318], [2.774, 8.664, 6.186], [2.64, 6.227, 7.349], [7.66, 1.498, 9.634], [5.498, 5.743, 5.848], [0.154, 3.924, 10.005], [1.29, 6.825, 5.26], [4.812, 10.078, 5.78], [3.878, 8.986, 10.534], [4.762, 3.492, 9.956], [0.088, 6.431, 11.51], [2.204, 0.458, 10.625], [6.309, 0.128, 5.974], [5.06, 5.32, 7.355], [5.152, 4.708, 13.524], [5.661, 8.507, 12.408], [3.609, 4.413, 9.251], [6.863, 2.955, 7.418], [2.055, 2.389, 6.743], [5.15, 2.161, 9.088], [4.104, 5.183, 16.941], [10.346, 6.828, 7.601], [1.585, 2.335, 8.301], [8.13, 5.674, 8.696], [10.329, 1.67, 13.382], [7.448, 0.695, 11.037], [6.262, 1.462, 11.776], [6.619, 6.899, 5.792], [0.732, 3.0, 13.694], [10.334, 1.164, 9.79], [6.768, 6.881, 10.631], [3.594, 10.123, 8.215], [2.75, 7.057, 5.955], [8.519, 4.886, 11.177], [6.134, 4.374, 10.124], [7.144, 9.639, 10.667], [6.418, 1.572, 5.215], [9.166, 7.465, 5.36], [8.672, 0.771, 12.069], [3.431, 10.082, 6.609], [10.021, 4.987, 5.85], [7.791, 7.989, 6.075], [2.642, 0.963, 6.245], [6.151, 4.342, 5.241], [6.517, 0.387, 7.559], [4.224, 9.22, 12.118], [0.155, 9.312, 11.514], [2.852, 9.818, 9.594], [4.794, 1.773, 12.329], [9.66, 3.036, 7.77], [7.355, 5.424, 10.152], [9.029, 7.041, 8.522], [10.364, 6.546, 5.99], [6.956, 3.012, 5.784], [6.589, 1.735, 8.445], [8.534, 3.008, 5.388], [9.867, 3.431, 6.195], [0.308, 4.074, 12.545], [6.997, 8.238, 11.499], [7.341, 9.453, 5.522], [5.876, 6.966, 22.568], [8.268, 8.715, 20.561], [3.069, -0.035, 22.515], [5.41, 3.709, 17.306], [5.547, 1.716, 20.757], [9.685, -0.038, 21.046], [5.876, -0.034, 22.568], [3.019, 8.717, 20.558], [5.232, 6.962, 16.928], [0.319, 3.658, 15.082], [1.654, 3.666, 18.336], [2.838, 1.79, 18.445], [3.015, 1.265, 15.182], [7.02, 8.715, 22.145], [4.146, 3.46, 18.964], [5.373, -0.267, 17.119], [4.434, 6.966, 21.041], [6.579, 5.604, 17.6], [2.665, 8.594, 18.517], [4.158, 2.003, 16.885], [9.332, 1.658, 16.553], [5.547, 5.215, 20.756], [3.018, 1.717, 20.559], [0.627, -0.038, 22.571], [3.018, 5.219, 20.559], [4.5, 0.005, 15.348], [8.317, 3.467, 22.52], [8.27, 5.075, 18.46], [1.772, 5.213, 22.146], [5.876, 3.467, 22.57], [0.297, 8.714, 20.758], [1.256, 8.364, 16.807], [7.021, 5.215, 22.146], [1.772, 1.713, 22.146], [9.624, 5.116, 17.057], [7.021, 1.715, 22.146], [0.626, 3.464, 22.574], [3.067, 3.465, 22.514], [9.251, 9.278, 16.689], [3.994, 8.606, 16.993], [8.268, 1.717, 20.562], [8.236, 8.887, 18.331], [9.505, 0.039, 18.89], [3.068, 6.966, 22.517], [9.684, 6.963, 21.046], [4.435, 3.467, 21.042], [4.181, 0.074, 18.797], [9.481, 3.268, 18.853], [6.569, 8.493, 17.192], [0.134, 3.412, 17.01], [0.296, 5.214, 20.759], [7.006, 3.262, 18.425], [2.254, 2.478, 13.74], [9.029, 7.016, 18.843], [0.296, 1.714, 20.761], [8.101, 1.55, 18.466], [1.683, -0.109, 18.414], [1.586, 6.958, 18.972], [0.628, 6.963, 22.571], [1.773, 8.712, 22.145], [9.684, 3.463, 21.047], [1.498, -0.055, 15.07], [8.317, 6.966, 22.521], [8.317, -0.036, 22.519], [6.894, -0.017, 18.714], [2.715, 5.393, 18.444], [4.436, -0.033, 21.043], [0.447, -0.18, 16.791], [5.546, 8.716, 20.755], [1.58, 1.752, 16.759], [8.268, 5.218, 20.561], [4.21, 6.94, 18.885], [5.353, 6.656, 14.966], [8.197, 1.278, 15.745], [1.719, 7.587, 14.612], [2.781, 7.424, 13.76], [4.908, 2.364, 13.836], [7.086, 1.099, 16.494], [3.011, 8.554, 12.982], [4.113, 0.302, 12.49], [4.716, 5.908, 14.054], [5.422, 3.6, 14.275], [1.772, 6.081, 16.536], [9.07, 1.207, 13.308], [1.605, 7.281, 15.99], [1.309, 9.357, 13.638], [0.108, 6.765, 17.692], [6.067, 3.624, 15.438], [3.483, 6.3, 13.574], [8.231, 1.091, 14.392]]}, "run_times": ["melt and quench of 2 cells with the learned potential PET-MAD, 64 runs (162 atoms): 2,270 to 5,914 s each on 4 vCPUs (AMD EPYC, Intel Xeon).", "r²SCAN relaxation, 128 runs (162 atoms): 100 to 643 s each on 16 vCPUs (AMD EPYC, Intel Xeon).", "HSE06 single point, 4 runs (162 atoms): 391 to 588 s each on 16 vCPUs (AMD EPYC)."]}